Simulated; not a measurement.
{"formula": "MnInBr3", "space_group": "Pnma", "property": "magnetic ordering temperature, exchange couplings and magnons", "method": {"name": "r²SCAN+U+rVV10 (U = 1.7 eV on Mn) fit to collinear orders' energies, with a classical Monte Carlo", "program": "The DFT code and UppASD 6.0.2", "known_error": "On oxides and fluorides with a U it was mostly too low, and came within a quarter of the measured ordering temperature for 7 of 9 in our first test but only 1 of 11 in a second, where it gave 0.1 to 2 times the measured one, and it was far too high for a ferromagnetic iodide."}, "notes": ["These values belong to the calculated collinear order, which may well not be the real one, and another order would have others.", "The couplings are from the energies of collinear orders, with the relaxed crystal held. 12 runs were made, in cells of up to 40 atoms. The k-meshes have 12 to 20 points.", "The Curie–Weiss temperature is much rougher than an ordering temperature, and can have the wrong sign where couplings compete.", "With the same couplings, quantum spins S would have mean-field and Curie–Weiss temperatures (S + 1)/S times as large as these classical ones.", "With a U the couplings and magnons may still be too strong. Classical spins order too low, which can hide that in the temperature.", "The remaining notes are on the crystal's structure and ground state.", "In our tests on five chlorides and bromides, the gap in r²SCAN with a U was up to 1.5 eV too narrow.", "r²SCAN+U+rVV10 can choose the wrong magnetic order, or give one to a crystal that really has none."], "caution": "Some of these results are doubtful; see the notes after them.", "values": {"neel_temperature_K": null}, "structure": {"cell": {"a": 9.398, "b": 3.961, "c": 15.195}, "sites": [["Mn", "4c", 0.1626, 0.25, 0.0559], ["In", "4c", 0.4611, 0.25, 0.8245], ["Br", "4c", 0.0241, 0.25, 0.8967], ["Br", "4c", 0.1706, 0.25, 0.4965], ["Br", "4c", 0.2792, 0.25, 0.2118]], "relaxed_in": "r²SCAN+U+rVV10 (U = 1.7 eV on Mn)", "starting_structure": "a calculated one from the Materials Project"}, "ground_state": {"method": "r²SCAN+U+rVV10", "program": "dft", "energy_above_hull_meV_per_atom": 0, "magnetic_order": "antiferromagnetic"}, "notes_on_the_results": {"notes": ["The fit is too poor for any of the figures below to be given as a value. Such a misfit comes from couplings of more than two spins, from orbitals that are filled differently in different orders, or from longer couplings than could be fitted.", "They are fitted to E = −Σ J e·e over pairs of unit vectors, so a positive J favours parallel spins. There are 5 couplings, out to 8.0 Å, which take in those of longer bonds. Of the couplings, 4 are too small to tell from none, and taken as none. The fit has no separate term for 2 bonds within that reach. The fit misses the energies by 0.40 meV per spin, where those energies span 2.4 meV per spin. The spins are Mn 5.0 μB, by the orders' net moments.", "The chief couplings in meV, each with the first atom's number of such neighbours: Mn–Mn +0.90 (2 at 4.02 Å).", "All of one atom's couplings add up to: Mn +1.81 meV.", "In the model this order is stable against every small turn, so no spiral, canting or other order lies lower.", "In a classical Monte Carlo (UppASD) it orders at 0.18 K, against 7.0 K in mean field. Its couplings of over a twentieth of the strongest join the spins only into chains. The Monte Carlo's figure then rests on what little holds the order together, and on the shape of the sample that was simulated, so it isn't given as a value. Whether and where the real crystal orders would also depend on quantum fluctuations and on the anisotropy, which is left out. The Curie–Weiss temperature is +7.0 K.", "Magnons, by UppASD's linear spin-wave theory without anisotropy: their band is 1.4 meV wide, and a softer mode lies below the long waves, so no speed is given for them."]}, "run_times": {"this_property": ["r²SCAN+U+rVV10 single point, 9 runs (spin-polarised): from 7 s (20 atoms, 20 k-points) to 25 s (40 atoms, 12 k-points) on 16 vCPUs (AMD EPYC), summing to 2.8 min.", "r²SCAN+U+rVV10 single point, 3 runs (20 atoms, 20 k-points, spin-polarised): 32 to 52 s each on 4 vCPUs (AMD EPYC), summing to 2.3 min.", "UppASD, classical Heisenberg Monte Carlo temperature scan with the model's ground state and spin waves (4 spins and 4 couplings per cell, supercells of some thousands of spins): 28 s on 16 vCPUs (AMD EPYC).", "Together these used 61 vCPU-minutes."]}}